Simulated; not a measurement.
{"formula": "CsThS3", "space_group": "C2/m", "property": "relaxed structure and formation energy", "method": {"name": "r²SCAN+rVV10", "program": "our DFT code"}, "notes": ["A learned potential took the relaxation's first steps, and DFT finished it. No distortion of lower symmetry was looked for, except any that an order of spins or orbitals brings, so the crystal may be unstable against one.", "The values with spin–orbit coupling rest on a further run, with no atom moved. All the others leave it out. In our tests on ThN and ThTe, the coupling raised the formation energy by 0.01 eV per atom in our DFT code, but by 0.06 and 0.03 in VASP.", "The hull is built from a list of measured and predicted phases of these elements, in the same method. Most of those were relaxed by a learned potential and then loosely by DFT, which in a few left the potential's cell as it was.", "In our tests the cohesive energies of Th to Cm missed by up to 1 eV per atom.", "A label such as S1 counts that element's sites, in the structure's order.", "The formation energy is relative to bcc Cs, fcc Th and orthorhombic S₈.", "Our list of phases has no other structure of this formula, so none was compared.", "Thorium has no stable isotope, so this crystal is radioactive.", "The gap in r²SCAN+rVV10 is typically 20 to 30% too narrow, by our tests."], "structure": {"cell": {"a": 17.866, "b": 4.232, "c": 9.993, "beta": 124.15}, "sites": [["Cs", "4i", 0.0961, 0, 0.4354], ["Th", "4i", 0.3269, 0, 0.9271], ["S", "4i", 0.15, 0, 0.8595], ["S", "4i", 0.2294, 0, 0.2847], ["S", "4i", 0.4789, 0, 0.8796]], "relaxed_in": "r²SCAN+rVV10", "before_relaxation": {"source": "a calculated one from the Alexandria database", "space_group": "C2/m", "cell": {"a": 17.903, "b": 4.284, "c": 10.585, "beta": 125.52}, "sites": [["Cs", "4i", 0.099, 0, 0.4183], ["Th", "4i", 0.3232, 0, 0.9253], ["S", "4i", 0.1496, 0, 0.872], ["S", "4i", 0.2358, 0, 0.2785], ["S", "4i", 0.4785, 0, 0.8852]]}}, "values": {"formation_energy_eV_per_atom": -1.832, "energy_above_hull_meV_per_atom": 68, "cohesive_energy_eV_per_atom": 5.1, "band_gap_eV": 1.85, "gap_is_direct": false, "least_direct_gap_eV": 1.91, "density_g_per_cm3": 4.9, "volume_Å3_per_atom": 31.27, "magnetic_order": "none", "formation_energy_with_spin_orbit_eV_per_atom": -1.831, "band_gap_with_spin_orbit_eV": 1.85, "least_direct_gap_with_spin_orbit_eV": 1.91, "dimensions_of_bonding": 3, "is_polar": false, "nearest_neighbours_Å": {"S–S": 2.08, "Th–S": 2.75, "Cs–S": 3.38}, "neighbours": {"Cs": "7 S at 3.38 to 3.78 Å", "Th": "7 S at 2.75 to 3.01 Å", "S1": "3 Th (1 at 2.84 and 2 at 2.86 Å) and 2 Cs at 3.67 and 3.78 Å", "S2": "2 Th at 2.75 Å (100° apart) and 3 Cs (1 at 3.46 and 2 at 3.50 Å)", "S3": "1 S at 2.08 Å, 2 Th at 2.87 and 3.01 Å and 2 Cs at 3.38 Å"}, "lowest_mixture_of_other_formulas": [{"formula": "Cs2Th2S5", "space_group": "Cmce", "share_of_atoms": 0.6, "formation_energy_eV_per_atom": -2.089, "structure_is_from": "Alexandria"}, {"formula": "Th2S5", "space_group": "Pbcn", "share_of_atoms": 0.233, "formation_energy_eV_per_atom": -2.041, "structure_is_from": "the Materials Project"}, {"formula": "Cs2S3", "space_group": "Cmc2_1", "share_of_atoms": 0.167, "formation_energy_eV_per_atom": -1.021, "structure_is_from": "the Materials Project"}], "energy_above_that_mixture_meV_per_atom": 68}, "notes_on_the_results": {"notes": ["Through its 7 S, Th shares edges with 5 Th. That count leaves out Cs.", "No moments survive from a start with parallel spins.", "The band gap is indirect, from the zone-boundary point k = (1, 0, 0) to the zone-boundary point k = (1, 0, −0.5). The least direct gap lies at the zone-boundary point k = (1, 0, −0.5). Here k is in the reciprocal axes of the conventional cell."], "on_the_method": {"known_error": "On compounds with a large volume per atom in our tests, it missed measured formation enthalpies by 0.06 eV per atom and volumes by 1.7% on average. Its competing phases and elements may have used any of our builds. Put on one zero, their energies agreed within 0.13 meV per atom in nine of ten, but about one magnetic run in fifty ended in another state."}}, "run_times": {"relaxation_and_ground_state": ["The learned potential PET-MAD, first guess at the structure, which DFT may not use (10 atoms): 11 s on 4 vCPUs (Intel Xeon).", "Our DFT code, r²SCAN+rVV10 single point, 2 runs (10 atoms): 10 s (24 k-points) and 13 s (36 k-points, spin-polarised) on 4 vCPUs (Intel Xeon).", "Our DFT code, r²SCAN+rVV10 single point (10 atoms, 135 k-points): 6 s on 16 vCPUs (Intel Xeon).", "Our DFT code, r²SCAN+rVV10 relaxation (10 atoms, 36 k-points, 8 steps): 18 s on 16 vCPUs (Intel Xeon).", "Our DFT code, r²SCAN+rVV10 single point with band energies (10 atoms, 40 k-points, bands at 87 k-points): 17 s on 16 vCPUs (Intel Xeon).", "Our DFT code, r²SCAN+rVV10 single point with band energies, 2 runs (10 atoms, 40 k-points): 8 s (bands at 11 k-points) and 12 s (bands at 22 k-points) on 4 vCPUs (Intel Xeon).", "Our DFT code, r²SCAN+rVV10+SOC single point with band energies (10 atoms, 24 k-points, bands at 12 k-points): 9 s on 16 vCPUs (Intel Xeon).", "Together these used 17 vCPU-minutes."]}}